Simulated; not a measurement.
{"formula": "LuTiO3", "space_group": "Pnma", "property": "orbital make-up of the electronic states", "method": {"name": "r²SCAN+U (U = 1.4 eV on Ti), with Löwdin's projections of the states", "program": "our DFT code", "known_error": "In our tests on eleven compounds of Cr to Ni, VASP's U, which acts on other orbitals than our DFT code's, gave the d states 1 to 9 points more of the valence edge, in one made the lowest empty state another band's, and moved the d states' centre up by up to 0.4 eV and the anion's p down by up to 0.6 in the five where those were compared, while another choice of orbitals often changes a share by 10 to 60% of itself."}, "notes": ["Our DFT code projects the states on free atoms' orbitals, made orthogonal by Löwdin's method, and our own script averages over energy, so counts and shares are approximate.", "A shell's centre is the mean energy of the middle 80% of its filled states, over all its element's atoms, and its marks are the means around their 10% and 90% points. Its count includes its share of the bonds, so a formally empty shell has one too.", "What a shell has below the lowest energy that is counted, as in the 2s bands of N, O and F, is left out, so its count can be short.", "Energies are from the valence-band top, and states are counted down to −12 eV. A shell may have gaps between its marks, so its centre is a mean and needn't be a level. Weight in a distant band can pull a mark far out, and the centre too.", "The U lowers the filled states of the shell that it acts on and raises the empty ones, so these figures depend on its size.", "The shares of the highest filled and the lowest empty state are means over any states that are degenerate with them. Those within 0.3 eV can differ, since a flatter band nearby can outweigh that state.", "The rest of the states lies in shells that aren't named, such as most elements' outer s, or in no orbital, as between the atoms. Most metals' empty p shells aren't projected on, so their neighbours' counts and shares take in part of that weight.", "The d shell of Lu is wide enough to take in part of the neighbours' states, so its weight in the filled states can be too high.", "r²SCAN puts Lu's filled 4f levels too high, so their centre is too shallow.", "These states are calculated without spin–orbit coupling, which would split Lu 4f.", "The remaining notes are on the crystal's structure and ground state.", "r²SCAN+U can choose the wrong magnetic order, or give one to a crystal that really has none.", "A U can give moments to a compound with one d electron that really has none, as it does the metal SrVO₃, and VO₂, whose ions really pair."], "caution": "The crystal's structure or ground state is in some doubt; see the notes after the results.", "structure": {"cell": {"a": 5.66, "b": 7.578, "c": 5.261}, "sites": [["Lu", "4c", 0.0759, 0.25, 0.4753], ["Ti", "4a", 0, 0, 0], ["O", "4c", 0.4475, 0.25, 0.6358], ["O", "8d", 0.1865, 0.5633, 0.6878]], "relaxed_in": "r²SCAN+U (U = 1.4 eV on Ti)", "starting_structure": "a calculated one from the Open Quantum Materials Database"}, "values": {"filled_shells": {"Lu 5d": {"electrons_per_atom": 1.2, "centre_eV": -5.6, "lower_mark_eV": -6.9, "upper_mark_eV": -3.8}, "Lu 4f": {"electrons_per_atom": 14.0, "centre_eV": -4.74, "lower_mark_eV": -5.2, "upper_mark_eV": -4.2}, "Ti 3d": {"electrons_per_atom": 2.1, "centre_eV": -3.62, "lower_mark_eV": -6.7, "upper_mark_eV": -0.1}, "O 2p": {"electrons_per_atom": 5.0, "centre_eV": -5.06, "lower_mark_eV": -6.7, "upper_mark_eV": -3.5}}, "shares_within_0.3_eV_of_the_valence_band_top_percent": {"Ti 3d": 79, "O 2p": 16, "Lu 5d": 3, "the rest": 2}, "shares_within_0.3_eV_of_the_conduction_band_bottom_percent": {"Ti 3d": 86, "O 2p": 7, "Lu 5d": 4, "the rest": 2}, "shares_of_the_highest_filled_state_percent": {"Ti 3d": 75, "O 2p": 19, "Lu 5d": 3, "the rest": 2}, "shares_of_the_lowest_empty_state_percent": {"Ti 3d": 94, "O 2p": 4, "Lu 5d": 1, "the rest": 1}, "other_spins_edge_below_the_valence_band_top_eV": 3.08, "other_spins_edge_above_the_conduction_band_bottom_eV": 0.58, "top_and_bottom_have_opposite_spins": false}, "ground_state": {"method": "r²SCAN+U", "program": "our DFT code", "energy_above_hull_meV_per_atom": 0, "magnetic_order": "ferromagnetic"}, "notes_on_the_results": {"notes": ["The remaining notes are on the crystal's structure and ground state.", "The electrons with a U may settle in several states, and this is the lowest that a search found in this cell."]}, "run_times": {"this_property": ["Our DFT code, r²SCAN+U single point with density of states (20 atoms, 100 k-points, 880-point k-mesh for the density of states, spin-polarised): 71 s on 16 vCPUs (AMD EPYC)."]}}